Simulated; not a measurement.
{"formula": "K3V3O8", "space_group": "P-3m1", "property": "altermagnetism and spin splitting", "method": {"name": "r²SCAN+U (U = 1 eV on V)", "program": "dft", "known_error": "Its classing of a given order agreed with a second analysis for all 137 antiferromagnets in our tests, so it is as sure as the calculated order and structure."}, "notes": ["These values belong to the calculated collinear order, which may well not be the real one, and another order would have others.", "The remaining notes are on the crystal's structure and ground state.", "The measured crystal that matches it was made under high pressure, and may be only metastable at normal pressure.", "In our tests on oxides, the gap in r²SCAN with a U missed measured ones by 0.5 eV on average, and was about as often too wide as too narrow.", "r²SCAN+U can choose the wrong magnetic order, or give one to a crystal that really has none."], "values": {"is_altermagnet": false, "largest_spin_moment_within_a_sphere_μB": 1.48}, "structure": {"cell": {"a": 5.641, "c": 7.375}, "sites": [["K", "1a", 0, 0, 0], ["K", "2d", "1/3", "2/3", 0.3152], ["V", "1b", 0, 0, 0.5], ["V", "2d", "1/3", "2/3", 0.743], ["O", "2d", "1/3", "2/3", 0.9662], ["O", "6i", 0.1667, 0.8333, 0.6608]], "relaxed_in": "r²SCAN+U (U = 1 eV on V)", "starting_structure": "a measured one from the Crystallography Open Database"}, "ground_state": {"method": "r²SCAN+U", "program": "dft", "energy_above_hull_meV_per_atom": 0, "magnetic_order": "antiferromagnetic"}, "notes_on_the_results": {"notes": ["In the calculated order, spins are opposed in 2/3 of the V1–V1 pairs at 5.64 Å and in all at 7.38 Å. An element's sites are numbered as they come in the structure. The real crystal's pattern can be another.", "It isn't an altermagnet, since a translation takes one spin's atoms to the other's, which makes the two spins' bands the same at every k-point. None of the orders that were searched is one."]}}